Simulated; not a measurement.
{"formula": "Sr4O3F2", "space_group": "C2/m", "property": "large polarons", "method": {"name": "r²SCAN, by Fröhlich's model and Feynman's solution of it, from the band masses, the Born charges and the vibrations at Γ", "program": "dft", "known_error": "In our tests on six simple semiconductors and halides, the electrons' coupling lay within 20% of the value that follows from measurements in five (listed by Devreese, arXiv:cond-mat/0004497) and was half of it in CuCl (whose measured phonon we took from memory), and holes, edges of d or f bands and compounds of Pb, Bi or Po weren't tested."}, "notes": ["Masses are in electron masses, at the polar phonons' energy from each band edge, and α is the Fröhlich coupling. The model leaves out short-range forces, which can trap a carrier whatever its α.", "Here k is in the reciprocal vectors of the cell that is given.", "The remaining notes are on the crystal's structure and ground state.", "The gap in r²SCAN is typically 20 to 30% too narrow, by our tests."], "caution": "Some of these results are doubtful; see the notes after them.", "values": {"electron_frohlich_coupling": 2.98, "electron_polaron_binding_meV": 164, "electron_polaron_mass_m_e": 0.98, "hole_frohlich_coupling": null, "hole_polaron_binding_meV": null, "hole_polaron_mass_m_e": null, "mean_longitudinal_polar_phonon_meV": 53}, "structure": {"cell": {"a": 12.256, "b": 3.626, "c": 9.265, "beta": 124.14}, "sites": [["Sr", "4i", 0.2321, 0, 0.2953], ["Sr", "4i", 0.4093, 0, 0.1099], ["O", "2a", 0, 0, 0], ["O", "4i", 0.2007, 0, 0.8166], ["F", "4i", 0.3634, 0, 0.62]], "relaxed_in": "r²SCAN", "starting_structure": "a calculated one from the Alexandria database"}, "ground_state": {"method": "r²SCAN", "program": "dft", "energy_above_hull_meV_per_atom": 81, "magnetic_order": "none"}, "notes_on_the_results": {"notes": ["ε∞ is 2.80 and ε₀ is 9.84, and 1/ε∞ − 1/ε₀, as a mean over directions, is 0.254. The longitudinal polar modes that screen most lie between 45 and 58 meV.", "Electrons, at Γ: the conductivity mass is 0.52, and α uses ⟨√m⟩² = 0.52. Summed over the polar modes, α is 2.98, and with a mean phonon of 53 meV the length √(ħ/2mω) is 11.7 Å. The polaron is bound by 164 meV, and its mass is 0.98.", "Holes, at the zone-boundary point k = (0, 0, 0.5): the conductivity mass is 2.9, and α uses ⟨√m⟩² = 5.2. Summed over the polar modes, α is 9.30, and with a mean phonon of 52 meV the length √(ħ/2mω) is 3.8 Å. The polaron is bound by 632 meV, and its mass is 1600. With the band's anisotropy, the coupling is taken to add to the polaron's mass as α = 13.78 would in a round band. By direction and band, the masses run from about 1.1 to 66 or more, so one mass stands for them only roughly. The polaron's binding and mass are unsure, since so strongly coupled a carrier may well trap itself and hop, which a large polaron's model doesn't describe. None of these numbers for the holes counts as a value, since in r²SCAN another valley at the zone-boundary point k = (0.5, 0.5, −0.5), or a flat stretch of the band, lies within 0.05 eV of their edge, and the model leaves that out."]}, "run_times": {"this_property": ["r²SCAN DFPT Γ-point phonons, permittivity and Born charges with their ground state (9 atoms, 81 k-points, further k-points of its own for the field's response): 33 s on 16 vCPUs (Intel Xeon).", "r²SCAN single point with band energies, 5 runs (9 atoms, 81 k-points): from 10 s to 11 s (both of those: bands at 22 k-points) on 4 vCPUs (Intel Xeon), summing to 54 s.", "Together these used 12 vCPU-minutes."]}}